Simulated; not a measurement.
{"reaction": "[Ag(NEtMe)]2 → 2 Ag(NEtMe)", "what": "Splitting the dimer of (ethylmethylamido)silver, in the gas", "ligands": {"NEtMe": "ethylmethylamido"}, "about": "Each species is calculated as one uncharged molecule in vacuum, in its lowest form found, whatever its form in a real solid, liquid or vapour. Molecules are chosen to fill series, and some have never been made.", "series": ["Splitting the dimer of M(NEtMe), in the gas", "Splitting the dimer of AgZ, in the gas"], "method": {"program": "The DFT code, in Gaussian basis sets, with all electrons and scalar relativity (X2C).", "structures": "Shapes, conformers and spins were searched with the learned potential OrbMol-v2. The lowest few of each spin were then relaxed in PBE0-D3(BJ), which also gave the harmonic vibrations. That used x2c-TZVPPall on C and H, and the energies' basis on other atoms.", "energies": "Single points on those structures, each with a search for lower electronic states, in x2c-TZVPPall (quadruple zeta from K on) with added diffuse functions, and with no counterpoise correction. Open shells are unrestricted, and so is a singlet where that lowers it. Each species has the spin that is lowest in ωB97M-V, which is the main method. ωB97M(2) is a double hybrid. Its second-order term can fail badly for a partly filled d shell, above all in the first row.", "CCSD(T)": "On restricted Hartree–Fock orbitals, in x2c-TZVPPall, plus MP2's change on going to x2c-QZVPPall with added diffuse functions. Hf to Hg instead have cc-pwCVTZ-PP and cc-pwCVQZ-PP, with core potentials. The valence is correlated, with any shells just under it, and the rest is frozen. It isn't extrapolated to a complete basis.", "thermal_terms": "An ideal gas at 1 bar, of rigid rotors with PBE0-D3(BJ)'s unscaled harmonic vibrations. The entropy of modes under about 100 cm⁻¹ is damped by Grimme's formula. Only one conformer counts, so entropies and free energies of floppy molecules are rough. All the methods share these terms, and the spin–orbit shift.", "charges_and_bond_orders": "Intrinsic charges and spin populations come from the DFT code's own form of intrinsic atomic orbitals, and bond orders are Wiberg–Mayer indices in similar orbitals.", "spin_orbit_coupling": "Its shift is that of self-consistent two-component PBE0, in a triple-zeta basis with spin–orbit core potentials on heavy atoms. A light degenerate radical has its first-order lowering instead, and a free F, Cl or Br atom has its hydride's shift plus that lowering (an atom's from the DFT code's built-in PBE atom)."}, "check_against_measurements": "This reaction counts as unchecked, as the check had too few cases like it. On 20 measured enthalpies of splitting dimers (halides of Li, Na, K, Al, Ga, In, Sn and Fe, and Al2Me6), ωB97M-V is off by a mean of 5 kJ/mol (3.1%), and passes the marks that were set beforehand.", "check_of_the_search": "Of 139 random reactions that were searched again, with 2.5 times the effort and other random starts, 0 of 263 species and 2 of 32 saddles came out over 4 kJ/mol lower. The largest fall in a barrier was 41 kJ/mol (13%). The reaction enthalpies moved by a mean of 0.1 kJ/mol (0.04%). That leaves out 1 whose repeat hadn't ended.", "products_less_reactants": {"enthalpy_at_298_K_kJ_per_mol": {"ωB97M-V": 210.1, "PBE0-D3(BJ)": 192.2, "r²SCAN-D4": 191.3, "ωB97M(2)": 215.3, "CCSD(T)": 207.4}, "agreement": "The 5 values agree on its sign. They span 24 kJ/mol, or 11% of ωB97M-V's.", "its_parts_kJ_per_mol": {"ωB97M-V electronic energy": 215.5, "spin–orbit shift": 1.1, "PBE0-D3(BJ) zero-point energy": -4.9, "heating to 298 K": -1.6}, "PBE0-D3(BJ)_entropy_at_298_K_J_per_mol_K": 202, "ωB97M-V_Gibbs_energy_at_1_bar_kJ_per_mol": {"298 K": 150, "500 K": 106, "700 K": 64}, "D3(BJ)_dispersion's_part_of_PBE0's_value_kJ_per_mol": 25.7}, "ceilings_on_the_rate": {"method": "A rough ceiling, as no path was searched: the equilibrium constant, times the rate at which the two products would rejoin if every collision of hard spheres 5 Å across did so, and at most kT/h. A barrier to rejoining, a change of spin or the need to line up makes the real rate lower, perhaps by powers of ten. It's the forward rate alone, in the high-pressure limit, so a small molecule at a reactor's pressure can be far slower, and a surface far faster. The rates aren't checked against measurements, and an error of 10 kJ/mol changes one 8-fold at 300 °C. The methods share their entropies, whose error can be tenfold too, and isn't in the spread.", "200 °C": {"log10_of_the_rate_per_s": {"ωB97M-V": -3.1, "PBE0-D3(BJ)": -1.1, "r²SCAN-D4": -1.0, "ωB97M(2)": -3.6, "CCSD(T)": -2.8}, "spread_across_methods_in_powers_of_ten": 2.6, "in_ωB97M-V": {"set_by": "the products' parting", "ΔH_kJ_per_mol": 207, "log10_of_the_prefactor_of_exp(−ΔH/RT)_per_s": 19.8}}, "300 °C": {"log10_of_the_rate_per_s": {"ωB97M-V": 1.0, "PBE0-D3(BJ)": 2.6, "r²SCAN-D4": 2.7, "ωB97M(2)": 0.5, "CCSD(T)": 1.3}, "spread_across_methods_in_powers_of_ten": 2.2, "in_ωB97M-V": {"set_by": "the products' parting", "ΔH_kJ_per_mol": 206, "log10_of_the_prefactor_of_exp(−ΔH/RT)_per_s": 19.8}}, "400 °C": {"log10_of_the_rate_per_s": {"ωB97M-V": 3.9, "PBE0-D3(BJ)": 5.3, "r²SCAN-D4": 5.3, "ωB97M(2)": 3.5, "CCSD(T)": 4.1}, "spread_across_methods_in_powers_of_ten": 1.9, "in_ωB97M-V": {"set_by": "the products' parting", "ΔH_kJ_per_mol": 204, "log10_of_the_prefactor_of_exp(−ΔH/RT)_per_s": 19.7}}}, "species": [{"species": "[Ag(NEtMe)]2", "name": "(ethylmethylamido)silver dimer", "formula": "C6H16Ag2N2", "spin": "singlet", "spins_tried": ["singlet", "quintet"], "starts_relaxed": {"by the learned potential": 70, "by DFT, until clearly higher": 5}, "in_PBE0-D3(BJ)": {"bonds_to_the_centre": [{"ligand": "NEtMe", "count": 2, "binds": "bridging", "distances_Å": {"Ag–N": [2.254, 2.255]}, "sum_of_those_bonds'_orders": 0.73, "ligand's_intrinsic_charge_e": -0.54}], "angles_degrees": {"N–Ag–N": [106]}, "distance_between_the_centres_Å": 2.698, "bond_order_between_the_centres": 0.02, "centre's_charge_e": {"intrinsic": 0.54, "Bader": 0.46}, "dipole_moment_D": 0.0, "highest_filled_level_eV": -5.35, "orbital_gap_eV": 3.74, "zero_point_energy_kJ_per_mol": 574.5, "entropy_at_298_K_J_per_mol_K": 513, "strongest_harmonic_infrared_bands_[cm⁻¹,km/mol]": [[1059, 94], [1233, 82], [2930, 261], [2944, 523], [3119, 85]], "atoms_Å": "Ag 0.000 0.000 0.000; C 1.612 -1.307 -2.639; C 0.259 -1.966 -2.500; N -0.247 -1.924 -1.150; C -1.538 -2.570 -1.077; H 2.353 -1.800 -2.001; H 1.972 -1.350 -3.668; H 1.564 -0.253 -2.343; H 0.333 -3.011 -2.847; H -0.451 -1.476 -3.189; H -1.928 -2.543 -0.057; H -2.281 -2.084 -1.730; H -1.490 -3.626 -1.386; Ag 1.205 -2.358 0.519; C -0.400 -1.051 3.162; C 0.953 -0.393 3.020; N 1.455 -0.434 1.668; C 2.749 0.207 1.593; H -1.142 -0.557 2.526; H -0.757 -1.007 4.192; H -0.353 -2.105 2.866; H 0.881 0.652 3.368; H 1.665 -0.884 3.706; H 3.136 0.179 0.572; H 3.491 -0.284 2.243; H 2.706 1.263 1.904"}}, {"species": "Ag(NEtMe)", "name": "(ethylmethylamido)silver", "formula": "C3H8AgN", "spin": "singlet", "spins_tried": ["singlet", "triplet"], "starts_relaxed": {"by the learned potential": 30, "by DFT, until clearly higher": 4}, "in_PBE0-D3(BJ)": {"bonds_to_the_centre": [{"ligand": "NEtMe", "count": 1, "distances_Å": {"Ag–N": 2.069}, "bond_order": 0.76, "relaxed_force_constant_N_per_m": 163, "ligand's_intrinsic_charge_e": -0.44}], "centre's_charge_e": {"intrinsic": 0.43, "Bader": 0.39}, "dipole_moment_D": 2.58, "highest_filled_level_eV": -5.12, "orbital_gap_eV": 2.81, "zero_point_energy_kJ_per_mol": 284.8, "entropy_at_298_K_J_per_mol_K": 358, "strongest_harmonic_infrared_bands_[cm⁻¹,km/mol]": [[2907, 126], [2927, 119], [2938, 104], [2967, 66], [3095, 67]], "atoms_Å": "Ag 0.000 0.000 0.000; C -2.791 -1.578 -0.227; C -2.467 -0.770 -1.463; N -1.653 0.383 -1.184; C -1.372 1.111 -2.397; H -1.885 -2.032 0.192; H -3.235 -0.942 0.541; H -3.489 -2.386 -0.455; H -3.415 -0.405 -1.897; H -2.031 -1.432 -2.234; H -0.766 1.994 -2.188; H -2.317 1.461 -2.842; H -0.859 0.523 -3.178"}}], "notes_on_the_results": {"remarks": ["The dimer is bridged by 2 NEtMe."]}, "run_times": ["search over shapes, conformers and spins, with the learned potential OrbMol-v2, 2 runs (13 to 26 atoms): 34 to 270 s each on 4 vCPUs (AMD EPYC).", "PBE0-D3(BJ) relaxations and vibrations, in the DFT code (26 atoms): 594 s on 32 vCPUs (AMD EPYC).", "single points in four functionals, with PBE0's charges and bond orders, in the DFT code (26 atoms): 281 s on 16 vCPUs (AMD EPYC).", "PBE0-D3(BJ) relaxations and vibrations, in the DFT code (13 atoms): 456 s on 4 vCPUs (AMD EPYC).", "single points in four functionals, with PBE0's charges and bond orders, in the DFT code (13 atoms): 397 s on 4 vCPUs (AMD EPYC).", "PBE0 single points without and with spin–orbit coupling, in the DFT code (26 atoms): 36 s on 8 vCPUs (AMD EPYC).", "CCSD(T) in a triple-zeta basis, and MP2 in a quadruple-zeta one, in the DFT code (26 atoms): 55 s on one H200.", "PBE0 single points without and with spin–orbit coupling, in the DFT code (13 atoms): 19 s on 4 vCPUs (AMD EPYC).", "CCSD(T) in a triple-zeta basis, and MP2 in a quadruple-zeta one, in the DFT code (13 atoms): 91 s on 16 vCPUs (AMD EPYC)."]}